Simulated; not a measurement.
{"formula": "Nb2Ru2In", "space_group": "Cmcm", "property": "Bader charges", "method": {"name": "r²SCAN, with Bader's analysis of the density", "program": "our DFT code", "known_error": "In our tests on over 100 crystals, our DFT code's and VASP's mean charges of an element differed by 0.01 e in the median, and by about 0.3 e at most, in perchlorates, where our DFT code's match a calculation with all the electrons."}, "notes": ["Sites are numbered by element in the order of the structure's list, and are given only where an element's atoms differ by 0.05 e or more.", "A Bader charge is not an oxidation state: in a salt it's usually smaller, and in an alloy it also counts how the atoms share the space.", "Our own script averages the atoms' charges, and gives any maximum of the density on a bond between two like atoms of a non-metal or metalloid to those atoms.", "Electrons between the atoms, as in an electride, count as an atom's unless the density has a maximum there."], "values": {"mean_charges_e": {"Nb": 0.89, "Ru": -1.0, "In": 0.22}, "charges_of_unlike_sites_e": {"Nb1": 1.28, "Nb2": 0.51}, "mean_basin_volumes_Å3": {"Nb": 14.4, "Ru": 18.6, "In": 16.2}}, "structure": {"cell": {"a": 3.214, "b": 22.776, "c": 4.489}, "sites": [["Nb", "4c", 0, 0.0522, 0.25], ["Nb", "4c", 0, 0.2454, 0.25], ["Ru", "4c", 0, 0.457, 0.25], ["Ru", "4c", 0, 0.6448, 0.25], ["In", "4c", 0, 0.8533, 0.25]], "relaxed_in": "r²SCAN", "starting_structure": "a calculated one from the Alexandria database"}, "ground_state": {"method": "r²SCAN", "program": "our DFT code", "energy_above_hull_meV_per_atom": 57, "magnetic_order": "none"}, "run_times": {"this_property": ["Our DFT code, r²SCAN single point with Bader charges (10 atoms, 540 k-points): 70 s on 4 vCPUs (AMD EPYC)."]}}